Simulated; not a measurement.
{"what": "Decomposition of BH2Br in the gas", "formula": "BH2Br", "about": "The first step by which one uncharged molecule falls into two, in the gas, which competes with atomic layer deposition. Routes of several steps, chains of radicals, reactions between molecules and those on surfaces weren't searched, and any of them can be far faster. The molecule is a precursor, a co-reactant or a possible by-product of a cycle that deposits a conductor, and may never have been made. Formulas show which atoms are joined, and no multiple bonds.", "method": {"program": "The DFT code, in Gaussian basis sets, with all electrons and scalar relativity (X2C), but for the values that are marked as in plane waves.", "search": "The learned potential OrbMol-v2 searched each species' shapes, conformers and spins. It also ranked the breaking of every bond outside a ring, and the usual eliminations, in which an atom or group moves through a ring of up to six to another that then leaves. It sought the saddles of up to six with low products. DFT followed the loss of each ligand from a metal, and what the potential found likeliest of the rest. Retro-ene steps, those that break two bonds of a ring, and most within one alkyl group weren't searched.", "structures": "The lowest few forms of each low spin, and the saddles, were relaxed in PBE0-D3(BJ), which also gave the harmonic vibrations. That used x2c-TZVPPall on C and H, and the energies' basis on other atoms.", "energies": "Single points on those structures, each with a search for lower electronic states, in x2c-TZVPPall (quadruple zeta from K on) with added diffuse functions, and with no counterpoise correction. Open shells are unrestricted, and so is a singlet where that lowers it. Each species has the spin that is lowest in ωB97M-V, which is the main method, and a saddle has the molecule's. ωB97M(2) is a double hybrid, which can fail badly for a partly filled d shell.", "CCSD(T)": "On restricted Hartree–Fock orbitals, in x2c-TZVPPall, plus MP2's change on going to x2c-QZVPPall with added diffuse functions. Hf to Hg instead have cc-pwCVTZ-PP and cc-pwCVQZ-PP, with core potentials. The valence is correlated, with any shells just under it. It isn't extrapolated to a complete basis.", "plane_waves": "Four functionals that are used on metals' surfaces are shown for comparison, and enter no rate. They are PAW single points on the same structures and spins, with 10 Å or more between periodic images, and cutoffs centred on 510 or 570 eV. RPBE has no dispersion, and optB88-vdW is close kin to rev-vdW-DF2, so their agreement shows little.", "thermal_terms": "An ideal gas of rigid rotors with unscaled harmonic vibrations, in one conformer. The entropy of modes under about 100 cm⁻¹ is damped by Grimme's formula. All the methods share these terms, and the spin–orbit shift.", "charges_and_bond_orders": "Intrinsic charges come from the DFT code's own form of intrinsic atomic orbitals, and bond orders are Wiberg–Mayer indices in similar orbitals.", "rates": "A channel with a saddle has transition-state theory's rate, with no tunnelling. One without is a rough ceiling, as no path was calculated: the equilibrium constant, times the rate at which its products would rejoin at every collision of hard spheres 5 Å across. That ceiling and kT/h cap every channel. A barrier to rejoining, a change of spin or the need to line up can make the real rate lower by powers of ten. Each is then slowed to 100 Pa of N2 by Lindemann and Hinshelwood's formula, with strong collisions and harmonic states. They're forward rates alone, and an error of 10 kJ/mol changes one 8-fold at 300 °C. The shared entropies' error can be tenfold too, and isn't in the spread."}, "check_against_measurements": "A check on 9 measured activation energies (of β-hydride elimination from alkyls of B, Al and Ga, and of the decay of SiH4, Si2H6 and GeH4) missed its marks, as only 5 gave a saddle in PBE0. With ωB97M-V added for such saddles, 9 of the same cases give one, and ωB97M-V is off by a mean of 10 kJ/mol (6.3%), and most on Si2H6, whose saddle lies under its products. Its changes between like molecules are 83% off, and too few are clear for a verdict. On 36 measured main-group bond enthalpies (nearly all to H, halogens or alkyls, and none of them to Ga or In), ωB97M-V is off by a mean of 10 kJ/mol (3.1%), and passes the marks that were set beforehand. Those had too few cases like this molecule's fastest channel to check it. Against 5 measured rates of silanes' and aluminium alkyls' eliminations at high pressure, the rates were off by a mean factor of 18.1 in ωB97M-V, 19.8 in PBE0-D3(BJ) and 86.0 in r²SCAN-D4. As free-energy barriers, in ωB97M-V, 8 differences between them of over 0.2 eV (0.68 on average) were 29% off, and 100% had the right sign. So ωB97M-V missed our pass mark (tenfold, with differences under 50% off and 85% right in sign). No transition metal's rate was checked, nor the slowing at low pressure.", "searched": {"starts_of_the_molecule": 16, "channels_ranked_by_the_learned_potential": 4, "saddles_sought": 2, "saddles_that_it_found": 2}, "doubts": ["Some of these results are doubtful; see the notes after them."], "channels": [{"reaction": "BH2Br → BBr + H2", "how": "H and H join and leave the same B", "products_less_the_molecule": {"enthalpy_at_298_K_kJ_per_mol": {"ωB97M-V": 275.2, "PBE0-D3(BJ)": 293.7, "r²SCAN-D4": 287.8, "ωB97M(2)": 280.6, "CCSD(T)": 262.3}, "agreement": "They agree on its sign, and span 31 kJ/mol, or 11% of ωB97M-V's.", "the_same_in_plane_waves": {"rev-vdW-DF2": 268.2, "r²SCAN+rVV10": 288.2, "optB88-vdW": 268.7, "RPBE": 259.0}, "PBE0-D3(BJ)_entropy_at_298_K_and_1_bar_J_per_mol_K": 110}, "saddle": {"notes": "It's the lowest of 16 tries with the learned potential, refined in PBE0-D3(BJ). It was followed downhill to both sides in PBE0-D3(BJ).", "over_the_molecule": {"enthalpy_at_298_K_kJ_per_mol": {"ωB97M-V": 375.4, "PBE0-D3(BJ)": 367.6, "r²SCAN-D4": 361.2, "ωB97M(2)": 384.8, "CCSD(T)": 371.7}, "agreement": "They agree on its sign, and span 24 kJ/mol, or 6% of ωB97M-V's.", "the_same_in_plane_waves": {"rev-vdW-DF2": 350.2, "r²SCAN+rVV10": 360.6, "optB88-vdW": 356.5, "RPBE": 346.7}, "PBE0-D3(BJ)_entropy_at_298_K_and_1_bar_J_per_mol_K": 8}, "in_PBE0-D3(BJ)": {"imaginary_wavenumber_cm⁻¹": 1133, "breaking": [{"bond": "B–H", "length_Å": 1.542, "PBE0_order": 0.68}, {"bond": "B–H", "length_Å": 1.279, "PBE0_order": 0.64}], "forming": [{"bond": "H–H", "length_Å": 0.971, "PBE0_order": 0.29}], "atoms_Å": "B 0.000 0.000 0.000; H 1.302 0.585 -0.582; H 1.244 -0.269 -0.125; Br -0.969 1.519 -0.585"}}, "forward_rate_at_300_°C": {"log10_per_s_in_100_Pa_of_N2": {"ωB97M-V": -22.9, "PBE0-D3(BJ)": -22.2, "r²SCAN-D4": -21.7, "ωB97M(2)": -23.7, "CCSD(T)": -22.6}, "in_ωB97M-V": {"at_high_pressure": {"log10_per_s": -20.7, "Arrhenius_energy_kJ_per_mol": 380, "log10_of_the_prefactor_per_s": 13.9}, "log10_of_the_share_of_10_Pa_of_this_reactant_that_this_step_alone_would_split_at_equilibrium": -7.6}}}, {"reaction": "BH2Br → BHBr + H", "how": "a covalent bond breaks", "products_less_the_molecule": {"enthalpy_at_298_K_kJ_per_mol": {"ωB97M-V": 441.1, "PBE0-D3(BJ)": 418.6, "r²SCAN-D4": 414.0, "ωB97M(2)": 437.8, "CCSD(T)": 435.0}, "agreement": "They agree on its sign, and span 27 kJ/mol, or 6% of ωB97M-V's.", "the_same_in_plane_waves": {"rev-vdW-DF2": 427.7, "r²SCAN+rVV10": 413.8, "optB88-vdW": 426.4, "RPBE": 406.7}, "PBE0-D3(BJ)_entropy_at_298_K_and_1_bar_J_per_mol_K": 120}, "ceiling_on_the_forward_rate_at_300_°C": {"log10_per_s_in_100_Pa_of_N2": {"ωB97M-V": -28.1, "PBE0-D3(BJ)": -26.1, "r²SCAN-D4": -25.7, "ωB97M(2)": -27.8, "CCSD(T)": -27.5}, "in_ωB97M-V": {"at_high_pressure": {"log10_per_s": -23.2, "Arrhenius_energy_kJ_per_mol": 443, "log10_of_the_prefactor_per_s": 17.1}, "log10_of_the_share_of_10_Pa_of_this_reactant_that_this_step_alone_would_split_at_equilibrium": -14.9}}}, {"reaction": "BH2Br → BH2 + Br", "how": "a covalent bond breaks", "products_less_the_molecule": {"enthalpy_at_298_K_kJ_per_mol": {"ωB97M-V": 442.8, "PBE0-D3(BJ)": 442.6, "r²SCAN-D4": 437.9, "ωB97M(2)": 446.6, "CCSD(T)": 443.0}, "agreement": "They agree on its sign, and span 9 kJ/mol, or 2% of ωB97M-V's.", "the_same_in_plane_waves": {"rev-vdW-DF2": 443.6, "r²SCAN+rVV10": 439.0, "optB88-vdW": 436.9, "RPBE": 423.0}, "spin–orbit_shift_within_those_kJ_per_mol (only degenerate radicals' and atoms' first-order lowering)": -15.4, "PBE0-D3(BJ)_entropy_at_298_K_and_1_bar_J_per_mol_K": 123}, "ceiling_on_the_forward_rate_at_300_°C": {"log10_per_s_in_100_Pa_of_N2": {"ωB97M-V": -28.3, "PBE0-D3(BJ)": -28.2, "r²SCAN-D4": -27.8, "ωB97M(2)": -28.6, "CCSD(T)": -28.3}, "in_ωB97M-V": {"at_high_pressure": {"log10_per_s": -23.8, "Arrhenius_energy_kJ_per_mol": 443, "log10_of_the_prefactor_per_s": 16.5}, "log10_of_the_share_of_10_Pa_of_this_reactant_that_this_step_alone_would_split_at_equilibrium": -14.9}}}, {"reaction": "BH2Br → BH + HBr", "how": "an elimination", "products_less_the_molecule": {"enthalpy_at_298_K_kJ_per_mol": {"ωB97M-V": 428.5, "PBE0-D3(BJ)": 451.6, "r²SCAN-D4": 452.5, "ωB97M(2)": 435.3, "CCSD(T)": 413.2}, "agreement": "They agree on its sign, and span 39 kJ/mol, or 9% of ωB97M-V's.", "the_same_in_plane_waves": {"rev-vdW-DF2": 439.5, "r²SCAN+rVV10": 453.4, "optB88-vdW": 438.1, "RPBE": 426.8}, "PBE0-D3(BJ)_entropy_at_298_K_and_1_bar_J_per_mol_K": 124}, "saddle": "The learned potential found a saddle, but neither PBE0-D3(BJ) nor ωB97M-V gave one from it that joins these. It has no rate."}], "these_channels_together": {"conditions": "10 Pa of the vapour in 100 Pa of N2. In ωB97M-V at 300 °C the fastest is BH2Br → BBr + H2, which has the rate of its saddle. It's for single molecules, with no oligomer counted.", "fastest_of_them_at_300_°C": "the same in every method", "log10_of_the_forward_rate_per_s": {"100 °C": {"ωB97M-V": -41.2, "PBE0-D3(BJ)": -40.1, "r²SCAN-D4": -39.3, "ωB97M(2)": -42.5, "CCSD(T)": -40.7}, "200 °C": {"ωB97M-V": -30.1, "PBE0-D3(BJ)": -29.3, "r²SCAN-D4": -28.6, "ωB97M(2)": -31.1, "CCSD(T)": -29.7}, "300 °C": {"ωB97M-V": -22.9, "PBE0-D3(BJ)": -22.2, "r²SCAN-D4": -21.7, "ωB97M(2)": -23.7, "CCSD(T)": -22.6}, "400 °C": {"ωB97M-V": -17.8, "PBE0-D3(BJ)": -17.3, "r²SCAN-D4": -16.8, "ωB97M(2)": -18.5, "CCSD(T)": -17.6}}, "spread_across_methods_in_powers_of_ten": {"100 °C": 3.2, "200 °C": 2.5, "300 °C": 2.0, "400 °C": 1.7}, "°C_at_which_the_forward_rate_reaches_0.01_per_s": {"ωB97M-V": "over 800", "PBE0-D3(BJ)": "over 800", "r²SCAN-D4": "over 800", "ωB97M(2)": "over 800", "CCSD(T)": "over 800"}, "°C_at_which_BH2Br → BBr + H2_alone_would_split_1%_of_10_Pa_of_its_reactant_at_equilibrium": {"ωB97M-V": 750, "PBE0-D3(BJ)": "over 800", "r²SCAN-D4": 795, "ωB97M(2)": 770, "CCSD(T)": 705}}, "species": [{"species": "BH2Br", "spin_in_ωB97M-V": "singlet", "in_PBE0-D3(BJ)": {"bond_lengths_Å": {"B–H": [1.19], "B–Br": [1.89]}, "dipole_moment_D": 0.52, "highest_filled_level_eV": -8.2, "orbital_gap_eV": 6.2, "zero_point_energy_kJ_per_mol": 54.0, "entropy_at_298_K_J_per_mol_K": 246, "atoms_Å": "B 0.000 0.000 0.000; H 0.919 0.532 -0.532; H 0.053 -1.062 0.530; Br -1.659 0.904 0.002"}}, {"species": "BH2", "spin_in_ωB97M-V": "doublet", "in_PBE0-D3(BJ)": {"bond_lengths_Å": {"B–H": [1.19]}, "atoms_Å": "B 0.000 0.000 0.000; H 0.501 0.488 -0.963; H -0.273 -1.138 0.217"}}, {"species": "Br", "spin_in_ωB97M-V": "doublet"}, {"species": "BHBr", "spin_in_ωB97M-V": "doublet", "in_PBE0-D3(BJ)": {"bond_lengths_Å": {"B–H": [1.19], "B–Br": [1.86]}, "atoms_Å": "B 0.000 0.000 0.000; H 0.643 0.915 0.415; Br 0.752 -1.593 -0.613"}}, {"species": "H", "spin_in_ωB97M-V": "doublet"}, {"species": "BBr", "spin_in_ωB97M-V": "singlet", "in_PBE0-D3(BJ)": {"bond_lengths_Å": {"B–Br": [1.89]}, "atoms_Å": "B 0.000 0.000 0.000; Br -0.950 1.593 -0.359"}}, {"species": "H2", "spin_in_ωB97M-V": "singlet", "in_PBE0-D3(BJ)": {"bond_lengths_Å": {"H–H": [0.74]}, "atoms_Å": "H 0.000 0.000 0.000; H -0.017 0.678 -0.309"}}, {"species": "BH", "spin_in_ωB97M-V": "singlet", "in_PBE0-D3(BJ)": {"bond_lengths_Å": {"B–H": [1.23]}, "atoms_Å": "B 0.000 0.000 0.000; H -0.683 1.010 -0.189"}}, {"species": "HBr", "spin_in_ωB97M-V": "singlet", "in_PBE0-D3(BJ)": {"bond_lengths_Å": {"Br–H": [1.42]}, "atoms_Å": "Br 0.000 0.000 0.000; H 1.057 0.935 -0.142"}}], "relaxed_again_in_plane_waves": {"method": "From the same search, relaxed in rev-vdW-DF2 with the spin held, and with vibrations by finite differences. Its entropy is harmonic, at 1 bar, with softer modes raised to 50 cm⁻¹.", "species": [{"species": "BH2Br", "in_rev-vdW-DF2": {"spin": "singlet", "entropy_at_298_K_J_per_mol_K": 246, "wavenumbers_cm⁻¹_(imaginary_as_negative)": "672 793 937 1158 2554 2674"}}]}, "notes_on_the_results": {"doubts": ["The DFT code warned of the saddle of BH2Br → BBr + H2 in r²SCAN-D4 (unstable start), so that method's value is less sure.", "The DFT code warned of BH in r²SCAN-D4 (unstable start), so that method's value is less sure."]}, "run_times": ["search over shapes, conformers and spins, with the learned potential OrbMol-v2, 7 runs (2 to 4 atoms): 8 to 13 s each on 4 vCPUs (AMD EPYC, Intel Xeon).", "rev-vdW-DF2 relaxations and vibrations in plane waves, in the DFT code (4 atoms): 226 s on 8 vCPUs (AMD EPYC).", "single points in four functionals in plane waves, in the DFT code, 13 runs (1 to 4 atoms): 40 to 416 s each on 8 vCPUs (AMD EPYC).", "PBE0-D3(BJ) relaxations and vibrations, in the DFT code, 9 runs (1 to 4 atoms): 3 to 95 s each on 4 vCPUs (AMD EPYC).", "single points in four functionals, with PBE0's charges and bond orders, in the DFT code, 10 runs (1 to 4 atoms): 4 to 55 s each on 4 vCPUs (AMD EPYC).", "survey of the ways to fall apart, with the learned potential OrbMol-v2 (4 atoms): 24 s on 4 vCPUs (AMD EPYC).", "CCSD(T) in a triple-zeta basis, and MP2 in a quadruple-zeta one, in the DFT code, 10 runs (1 to 4 atoms): 2 to 20 s each on 4 vCPUs (AMD EPYC).", "search for a saddle point, with the learned potential OrbMol-v2, 2 runs (4 atoms): 49 to 51 s each on 4 vCPUs (AMD EPYC).", "PBE0-D3(BJ) saddle search and vibrations, in the DFT code, 2 runs (4 atoms): 149 to 446 s each on 4 vCPUs (AMD EPYC).", "ωB97M-V saddle search, relaxations and vibrations, in the DFT code (4 atoms): 248 s on 4 vCPUs (AMD EPYC)."]}